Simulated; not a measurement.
{"title": "Ir dissolved in Ru", "series": ["Guests in Ru, on the host's site", "Ir in elemental metals, on the host's site"], "method": "Plane-wave PAW DFT in our DFT code, in a neutral periodic cell of the ideal crystal, of fixed size, at 0 K, with no zero-point energy or spin–orbit coupling. The learned potential PET-OMat-S 1.0 proposed starting structures, and gives none of the values. r²SCAN relaxed them with quicker settings: a 3×3×2 k-mesh, a smearing of 0.2 eV, coarser grids, larger cores for a host's late metals, and plane waves that fade out around 390 eV. r²SCAN's energies are single points at those structures, on a 6×6×5 mesh (interpolated from a coarser one) with that cutoff at 570 eV and a search for lower electronic and magnetic states, and are extrapolated from a smearing of 0.1 eV to none. PBEsol, RPBE and optB86b-vdW gave single points on the coarse mesh, with spin only where r²SCAN has moments and with those structures stretched to each one's own lattice, and take r²SCAN's correction for the mesh.", "definitions": "A solution energy is that of putting one guest atom in the crystal, and is positive where that costs energy. The guest comes from face-centred cubic Ir. A removed host atom joins the host. A relaxation volume is by how much the defect would swell the crystal at a fixed shape (which the bulk modulus also assumes), from the cell's pressure. The strain energy is roughly what that swelling would take off the solution energy, and hasn't been taken off. A route's highest saddle includes the making of any vacancy, and so is its activation energy in equilibrium, along its easiest direction. Routes and sites that aren't listed aren't compared, and may be lower.", "known_errors": "These solution energies haven't been checked against measurements. In metals, solutes' activation energies by vacancies were on average 6% off the measured ones, and their differences 74%. That misses our mark for the differences. In tests, a final mesh 1.6 times as dense moved 9 solution energies by 0.03 eV on average (0.9% of their size, and 0.06 eV at most). Cells of twice the size moved 15 solution energies by 0.05 eV on average (1.4% of their size, and 0.19 eV at most). VASP in our DFT code's place moved 9 solution energies by 0.01 eV on average (0.3% of their size, and 0.03 eV at most).", "host": {"name": "Ru", "structure": "hexagonal close-packed", "space_group": "P6_3/mmc (194)", "r²SCAN lattice constants, Å": [2.704, 2.704, 4.263], "r²SCAN bulk modulus, GPa": 338, "supercell": "96 sites, at least 10.82 Å from their images"}, "sites": {"on the Ru site": {"solution energy, eV": {"r²SCAN": -0.26, "PBEsol": -0.25, "RPBE": -0.25, "optB86b-vdW": -0.25}, "agreement": "r²SCAN, PBEsol, RPBE and optB86b-vdW put it from -0.26 to -0.25 eV, a spread of 4% of r²SCAN's value.", "in r²SCAN": {"guest's nearest atoms' distances, Å": {"Ru": [2.65, 2.65, 2.65, 2.65, 2.65, 2.65, 2.71, 2.71, 2.71, 2.71, 2.71, 2.71]}, "guest's Bader charge, e": -0.43, "guest's Bader volume, Å³": 15.3, "guest's moment, μB": 0.0, "relaxation volume, Å³": 0.7, "those distances in the perfect crystal, Å": {"Ru": [2.64, 2.64, 2.64, 2.64, 2.64, 2.64, 2.7, 2.7, 2.7, 2.7, 2.7, 2.7]}, "guest's distance from the site, Å": 0.0, "largest move of a host atom, Å": 0.01, "strain energy of the fixed cell, eV": 0.0, "atoms around the guest (x y z from it, Å)": "Ru -1.36 -0.78 -2.14; Ru 1.36 -0.78 -2.14; Ru 0.00 1.57 -2.14; Ru 1.36 -0.78 2.14; Ru 0.00 1.57 2.14; Ru -1.36 -0.78 2.14; Ru 1.35 -2.35 0.00; Ru -2.71 0.00 0.00; Ru -1.35 2.35 0.00; Ru -1.35 -2.35 0.00; Ru 1.35 2.35 0.00; Ru 2.71 0.00 0.00"}}}, "compared": {"each route's highest saddle over the guest on its lowest site, eV": {"by vacancies": {"r²SCAN": 5.27, "PBEsol": 5.57, "RPBE": 4.91, "optB86b-vdW": 5.33}}}, "run_times": ["r²SCAN relaxation of the perfect supercell, in our DFT code (96 atoms): 94 s on 16 vCPUs (AMD EPYC).", "r²SCAN single points at the full cutoff, on the fine mesh with a search for lower electronic states, and on the coarse mesh, in our DFT code, 2 runs (96 atoms): 2,390 to 2,975 s each on 16 vCPUs (AMD EPYC, Intel Xeon).", "single points in PBEsol, RPBE, optB86b-vdW, in our DFT code, 2 runs (96 atoms): 419 to 1,568 s each on 8 vCPUs (Intel Xeon).", "relaxations of a reference crystal or molecule in each functional, in our DFT code, 4 runs (1 to 2 atoms): 8 to 20 s each on 8 vCPUs (AMD EPYC).", "a search for single sites' forms with the learned potential PET-OMat-S 1.0, which only proposes structures (96 atoms): 75 s on 4 vCPUs (AMD EPYC).", "r²SCAN relaxations of one site, in our DFT code (96 atoms): 247 s on 8 vCPUs (AMD EPYC)."]}